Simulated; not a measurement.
{"property": "adsorption energy", "adsorbate": "NH3", "adsorbate_name": "ammonia", "adsorbate_formula": "H3N", "surface": "bare amorphous HfO₂", "series": ["Adsorption of the hydrides of C, N, O and F on bare amorphous HfO₂, changing the element", "Adsorption of NHx on bare amorphous HfO₂, changing the number of H", "Adsorption of NH3 on bare HfO₂, changing its form and face", "Adsorption of NH3 on amorphous HfO₂, changing how the surface is ended"], "definition": "The energy of the slab with one adsorbate, less those of the relaxed clean slab and the free adsorbate, so that a negative one means binding. It has no zero-point, thermal or spin–orbit term.", "method": "Plane-wave PAW DFT, with a dipole correction and Gaussian smearing of 0.01 eV, extrapolated to none. r²SCAN+rVV10 relaxed the slabs at a cutoff of 570 eV with the Γ point. rev-vdW-DF2, RPBE-D3, HSE06-D3 and ωB97M-V are self-consistent single points on those structures, at 510 eV (570 for ωB97M-V). D3 is the dftd3 library's, with zero damping for RPBE and Becke–Johnson damping for HSE06. The free adsorbate is in a box, at Γ. The DFT code's cutoffs are the middle of a smooth edge, and its single points have its search for lower electronic states. The slab's runs have no spin, and that with the adsorbate was tested for a magnetic state.", "slab": "The slab was cut from a glass that the learned potential PET-MAD-S 1.6 quenched from the melt, and that r²SCAN+rVV10 relaxed to zero stress. Its lower part is held, and carries three split water molecules. That potential placed the water, and annealed the slab, and r²SCAN+rVV10 then chose among several forms. Its cell has 59 O, 28 Hf and 6 H, and one adsorbate on one side, which is 0.84 per nm².", "search": "The learned potential PET-MAD with D3 proposed poses from 80 starts and 48 further moves. DFT took a few steps in 8 trials, and went on to relax 3. The search was for the whole molecule, and didn't look for its reactions, whose products may lie much lower. Starts were put in contact, so a barrier may lie between the gas and a structure here.", "known_errors": "Against 25 measured energies of small molecules on bare MgO, TiO₂ and ZnO, r²SCAN+rVV10 passed our check. It missed them by 0.12 eV on average (20% of their mean), always binding too strongly, and changes between like cases by 0.08 eV (23%). The other methods' errors in the energies were 9% in rev-vdW-DF2, 17% in RPBE-D3, 24% in HSE06-D3 and 19% in ωB97M-V. None of those faces was a glass, so this case counts as unchecked. In 76 adsorptions of molecules on silicon and, less often, its oxide and nitride, mostly weak ones, the mean differences from our values corrected to CCSD(T) were 8% (0.05 eV) for r²SCAN+rVV10, 10% for rev-vdW-DF2, 12% for ωB97M-V, 15% for RPBE-D3 and 17% for HSE06-D3. In 70 random cases, two searches that were at least as thorough as this one differed by over 0.05 eV in five (by up to 1.2 eV, or about 50%), and in a sixth only one of them found a minimum with the molecule whole. So a lower structure is missed in a few per cent or more. In 25 cases, 1.3 to 2 times the area moved the energy by 0.02 eV on average (1%), and 0.19 at most. In 27 cases on nine crystalline faces, a slab half as thick again moved it by 0.01 eV on average (1%) and 0.08 at most, but on rutile TiO₂(110) the thickness moved it by up to 0.3 eV (12%). ", "notes": ["This is one patch of 1.2 nm² of one glass, whose sites differ from each other and from other patches'."], "adsorption_energy_eV": {"r²SCAN+rVV10": -1.87, "rev-vdW-DF2": -1.72, "RPBE-D3": -1.61, "HSE06-D3": -1.85, "ωB97M-V": -1.89}, "agreement": "The 5 functionals agree on the sign. They span 0.28 eV, or 15% of r²SCAN+rVV10's value.", "log10_of_the_desorption_rate_per_s": {"about": "Only an estimate, which takes the binding energy for the barrier. Its prefactor of 1e15 per second is assumed, and could be off by two or three powers of ten. Each 0.1 eV of error in the energy is about another, and r²SCAN+rVV10 mostly binds too strongly, so the true rate is probably higher, and may lie outside the range. A reaction may come first.", "150 °C": {"r²SCAN+rVV10": -7, "range_over_the_functionals": [-8, -4]}, "300 °C": {"r²SCAN+rVV10": -1, "range_over_the_functionals": [-2, 1]}}, "in_r²SCAN+rVV10": {"geometry": {"about": "A bond here is a distance within 0.4 Å of the sum of two covalent radii, or 0.3 Å with H.", "binding": "Its N is bonded to 1 Hf of the surface. It donates 1 hydrogen bond.", "bonds_to_the_surface": {"adsorbate N (which had bonds to 3 H) to surface Hf (which had bonds to 5 O)": {"ang": [2.31], "bond_index_ICOBI": [0.45]}}, "hydrogen_bonds_ang": [{"adsorbate N–H···O": 2.01}], "height_of_its_lowest_N_over_the_outermost_O_ang": 0.13, "its_most_changed_bonds_free_and_adsorbed_ang": {"N–H": [[1.013, 1.033], [1.013, 1.019], [1.013, 1.015]]}, "angles_free_and_adsorbed_deg": {"at its bonded N": [[106.4, 106.5, 106.5], [106.8, 107.1, 108.7]]}, "largest_move_in_the_slab_but_for_H_ang": {"O": 0.14}, "shortest_distance_to_its_periodic_images_ang": 9.45}, "parts_of_the_energy_eV": {"straining_the_slab": 0.28, "straining_the_adsorbate": 0.01, "joining_the_two_in_those_shapes": -2.16}, "rVV10's_term_within_the_whole_eV": -0.16, "bader_charges_e": {"net_on_the_adsorbate's_atoms": 0.09, "at_its_closest_bonds_before_and_after": {"adsorbate N (which had bonds to 3 H)": [-1.05, -1.2], "surface Hf (which had bonds to 5 O)": [2.67, 2.7]}}, "dipole_of_the_free_adsorbate_debye": 1.5, "shift_of_the_vacuum_level_on_adsorption_eV": -0.63, "vibrations": {"about": "Harmonic and unscaled. The slab is fixed. Modes against the surface are rough, and those under 100 cm⁻¹ aren't listed.", "free_per_cm": [3594, 3594, 3467, 1668, 1667, 1039], "adsorbed_per_cm": [3542, 3452, 3212, 1658, 1647, 1296, 741, 616, 359, 273, 180], "change_of_zero_point_energy_on_adsorption_eV": 0.13}, "other_relaxed_structures": [{"binding": "Its N is bonded to 1 Hf of the surface. It donates 1 hydrogen bond.", "closest_bonds": ["adsorbate N (which had bonds to 3 H) to surface Hf (which had bonds to 6 O), 2.31 Å"], "energy_from_the_same_zero_eV": -1.8}], "structure": {"about": "In Å, from the slab's nearest atom, with z along the outward normal.", "cell_ang": [[11.045, 0.0, 0.0], [-0.301, 10.819, 0.0], [0.0, 0.0, 28.0]], "adsorbate": ["N 0.04 -2.95 0.60", "H 0.07 -1.92 0.58", "H -0.36 -3.23 1.49", "H 1.00 -3.31 0.58"], "nearest_atoms_of_the_slab": ["O 0.00 0.00 0.00", "Hf -1.12 -3.67 -1.28", "O 3.02 -4.74 -0.32", "O -2.19 -1.96 -0.78", "O 0.20 -5.27 -1.19", "Hf -0.84 -0.32 -1.80", "O -0.09 -2.37 -2.40", "Hf 1.91 -6.37 -0.90", "Hf 1.46 1.35 -0.34", "O -2.28 -5.50 -0.81", "O 0.98 0.64 -2.16"]}}, "orbital_levels_from_the_vacuum_eV": {"about": "A thin slab's edges differ from a thick crystal's, and may be those of either face. An empty level within 1.2 eV of the vacuum is left out.", "r²SCAN+rVV10": {"clean_slab_over_the_whole_zone": {"highest_filled": -7.07, "lowest_empty": -2.8}, "free_adsorbate": {"highest_filled": -6.49}, "with_the_adsorbate_on_the_mesh": {"highest_filled": -6.45, "lowest_empty": -2.07, "shares_of_those_on_the_adsorbate": [0.0, 0.01]}}, "HSE06": {"clean_slab_over_the_whole_zone": {"highest_filled": -7.76, "lowest_empty": -2.43}, "free_adsorbate": {"highest_filled": -7.36}, "with_the_adsorbate_on_the_mesh": {"highest_filled": -7.14, "lowest_empty": -1.68, "shares_of_those_on_the_adsorbate": [0.0, 0.02]}}}, "runs_below": "They are those on the slab with its adsorbate, and any that ran out of memory. The references' had like inputs, and are left out with their warnings. The first steps were stopped after six on purpose, which the DFT code can call a failure.", "run_times": ["search for poses with the learned potential PET-MAD-S 1.6.0 and D3 (97 atoms): 1,235 s on 16 vCPUs (AMD EPYC).", "r²SCAN+rVV10 first steps from several poses in the DFT code, 2 runs (97 atoms): 409 to 469 s each on 8 vCPUs (AMD EPYC).", "r²SCAN+rVV10 relaxation, 3 runs (97 atoms): 110 to 175 s each on 8 vCPUs (AMD EPYC).", "r²SCAN+rVV10 forces at displaced structures, for vibrations, in the DFT code (97 atoms): 866 s on 8 vCPUs (AMD EPYC).", "r²SCAN+rVV10 single point, 2 runs (97 atoms): 203 to 386 s each on 8 vCPUs (AMD EPYC).", "rev-vdW-DF2 and RPBE single points (97 atoms): 66 s on 8 vCPUs (AMD EPYC).", "HSE06 single point (97 atoms): 14 s on one H200.", "ωB97M-V single point (97 atoms): 28 s on one H200."]}